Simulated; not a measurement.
{"material": "amorphous InGaZnO₄", "defect": "interstitial Ru", "method": "These results are calculated by density functional theory, in the hybrid HSE06 unless a key names another functional. The film is modelled by 6 periodic cells, with no surface, which were chosen from 8 for a low energy and a wide gap. First the learned potential PET-MAD-S 1.6 quenched them from the melt at about 60 K/ps, with springs to keep hot anions from pairing. r²SCAN then aged each by keeping whichever of over 100 local disturbances lowered it, and r²SCAN+rVV10 relaxed it to zero stress. Plain r²SCAN then relaxed its atoms once more. Each site is a random hollow of a cell. The film only relaxes about the defect, and isn't melted or annealed with it, so an impurity that was there during growth may be bonded otherwise. The search can move the defect by a bond or more, and to another place at each charge. Our plane-wave PAW DFT code relaxed each charge at fixed volume and spin, first in r²SCAN (500 eV) from distorted starts and from the neighbouring charges' structures, and then in HSE06 (450 eV) from the best of those, at the k-point (¼, ¼, ¼), with Γ too for the band edges. Spin–orbit coupling and zero-point motion are left out. Charged cells have Kumagai and Oba's correction, and vertical levels that of Gake et al., both in our own code, with the film's dielectric constants from perturbation theory in r²SCAN, at Γ in one to three of its cells.", "known_error": "In our tests, mostly on vacancies, H and main-group guests in oxides and nitrides, a site's thermodynamic level in HSE06 moved by 0.05 eV in VASP at the same structures (root mean square), by 0.2 in a cell four times as large, and by 0.2 with 60% more starts, which moved a mean of six sites by 0.1. Most hardly moved, and a few by 1 eV or more. Those starts moved HSE06's vertical levels by 0.4 eV, and formation energies in both HSE06 and r²SCAN by 0.2, apart from two sites in Si₃N₄. Where we compared them, HSE06's gaps of such cells lay from about 1.5 eV under measured ones (SiO₂ and AlN) to about 1 over (Nb₂O₅), so whether a level near an edge is in a real film's gap isn't settled.", "check_against_measurements": "In HSE06, eleven vertical levels in amorphous oxides were 0.9 eV from measured absorption, photoemission and detrapping energies (root mean square), which misses our bar of 0.6, though an absorption also has the attraction that these leave out. The error in a change was 1.2 eV, against 2.1 for predicting none. HSE06's thermodynamic levels in two silicate glasses failed against redox potentials in melts: under 80% of pairs were in order, and changes were worse than predicting none. A melt compensates each charge and these cells don't, and the errors follow the defect's charge, by about 1 eV for each unit.", "definitions": "A level is the Fermi level at which two relaxed charges are equal in energy, whatever barrier lies between them. A vertical level keeps the atoms of its first charge, and has no attraction between electron and hole. Each method's edges are its own highest filled and lowest empty levels of the same cell with nothing added. They can be tail states, and they and the film's own traps can lie on the miscoordinated atoms that a fast quench leaves. U is the level at which a charge gains an electron less that at which it loses one. It is given only at sites where every carrier is on or beside the defect, and the spin on the Ru changes in both steps with no bond between anions made or broken, so its mean needn't be the difference of the mean levels. A carrier counts as spread if under about half of it lies in a sphere of 15 atoms' volume. So small a cell can't hold a shallow, hydrogen-like state. A state with no unpaired electron is spin-restricted. Each method has its own state of each charge, which is the lowest that it found, except that one with a spread carrier has to be 0.7 eV lower to count, and one with a carrier trapped elsewhere 0.5 eV. Charges that weren't tried can be lower, as the film itself can trap further carriers. A bond is any contact within 0.45 Å of the covalent radii's sum that no third atom bridges at over 80°. Formation energies have the Fermi level at the method's own valence edge, and exchange atoms with hcp Ru. They leave out what the glass itself gained, where undoing the defect shows a gain. If the Ru held all the change, its formal valence would be the charge. An atom's spin or share is that in its Voronoi cell.", "charges_tried": ["+3", "+2", "+1", "0"], "charges_left_out_as_too_large_for_the_cell": ["+6", "+5", "+4"], "site": "5 of 6", "place_angstrom": [8.6, 0.79, 0.83], "the_host_cells_atoms_by_number_of_bonds_in_r2scan": {"Ga": {"4": 8, "5": 6, "6": 1}, "In": {"5": 9, "6": 6}, "O": {"3": 26, "4": 33, "5": 1}, "Zn": {"4": 9, "5": 6}}, "structure_before_relaxing_made_from_the_r2scan_host": {"lattice_angstrom": [[10.6, -0.059, 0.395], [-0.066, 11.175, 0.141], [0.393, 0.138, 10.858]], "positions_angstrom": {"Ga1": [1.38, 1.58, 4.5], "Ga2": [7.53, 7.0, 7.79], "Ga3": [9.62, 3.79, 11.62], "Ga4": [6.83, 8.03, 1.94], "Ga5": [9.24, 5.79, 5.77], "Ga6": [1.79, 3.6, 10.09], "Ga7": [7.7, 9.01, 9.91], "Ga8": [8.9, 9.95, 2.84], "Ga9": [10.63, 9.94, 10.48], "Ga10": [6.16, 10.02, 4.34], "Ga11": [10.18, 0.3, 7.82], "Ga12": [4.55, 5.73, 8.02], "Ga13": [0.6, 0.94, 1.08], "Ga14": [3.79, 7.86, 2.95], "Ga15": [2.96, 10.73, 3.1], "In16": [4.74, 8.88, 8.29], "In17": [4.04, 1.18, 6.01], "In18": [5.61, 6.95, 5.17], "In19": [6.97, 5.19, 2.85], "In20": [2.23, 6.42, 6.03], "In21": [8.05, 1.34, 9.71], "In22": [6.56, 4.03, 5.97], "In23": [4.73, 2.64, 8.94], "In24": [10.04, 5.07, 8.82], "In25": [2.7, 0.05, 8.93], "In26": [8.59, 1.82, 3.44], "In27": [10.65, 8.45, 7.77], "In28": [0.81, 7.82, 3.64], "In29": [9.82, 7.12, 0.9], "In30": [0.23, 4.5, 3.02], "O31": [0.6, 2.84, 11.37], "O32": [8.21, 6.08, 9.19], "O33": [2.21, 4.14, 2.46], "O34": [0.51, 6.43, 2.05], "O35": [2.48, 11.25, 4.87], "O36": [0.88, 3.6, 8.49], "O37": [1.32, 8.24, 10.39], "O38": [10.33, 5.34, 10.89], "O39": [8.12, 6.76, 2.06], "O40": [5.58, 7.15, 3.04], "O41": [2.74, 2.77, 5.14], "O42": [0.54, 1.57, 6.31], "O43": [2.83, 6.67, 3.99], "O44": [5.39, 4.55, 9.18], "O45": [3.86, 10.44, 7.25], "O46": [8.47, 1.33, 7.61], "O47": [1.84, 1.09, 2.49], "O48": [6.68, 8.7, 5.5], "O49": [3.15, 2.37, 10.46], "O50": [8.86, 3.96, 2.55], "O51": [7.97, 11.05, 4.67], "O52": [1.2, -0.35, -0.07], "O53": [6.78, 8.56, 8.34], "O54": [3.13, 1.77, 7.86], "O55": [9.65, 8.81, 4.06], "O56": [5.58, 0.54, 4.77], "O57": [8.51, 3.34, 10.25], "O58": [6.19, 5.92, 7.02], "O59": [2.16, 9.14, 2.52], "O60": [5.65, 2.38, 6.96], "O61": [4.06, 10.01, 10.06], "O62": [4.07, 7.58, 6.56], "O63": [4.29, 9.35, 4.07], "O64": [10.51, 2.56, 4.36], "O65": [3.48, 7.29, 1.2], "O66": [7.12, 10.67, 10.28], "O67": [7.86, 2.65, 5.19], "O68": [10.95, 5.73, 5.14], "O69": [5.98, 4.92, 0.96], "O70": [9.68, 0.44, 2.34], "O71": [9.35, 9.18, 1.2], "O72": [4.34, 11.2, 1.99], "O73": [1.4, 8.38, 5.66], "O74": [4.21, 7.08, 9.25], "O75": [0.95, 6.62, 7.83], "O76": [9.0, 7.33, 6.73], "O77": [7.11, 1.85, 1.99], "O78": [5.32, 4.84, 4.45], "O79": [6.61, 8.07, 11.09], "O80": [1.01, 10.21, 8.31], "O81": [9.51, 10.02, 7.08], "O82": [9.87, 11.61, 9.85], "O83": [7.02, 9.69, 2.68], "O84": [9.47, 8.56, 9.65], "O85": [2.6, 5.19, 10.42], "O86": [4.55, 2.83, 2.53], "O87": [6.02, 1.85, 10.33], "O88": [9.13, 4.42, 7.02], "O89": [7.72, 5.6, 4.8], "O90": [3.25, 4.88, 7.04], "Zn91": [2.38, 8.95, 0.52], "Zn92": [7.26, 0.97, 6.08], "Zn93": [7.14, 4.77, 10.0], "Zn94": [3.66, 4.05, 3.83], "Zn95": [3.07, 9.4, 5.75], "Zn96": [8.57, 9.28, 5.63], "Zn97": [1.99, 3.18, 6.99], "Zn98": [5.28, 6.62, 10.97], "Zn99": [5.12, -0.26, 0.12], "Zn100": [5.55, 1.21, 2.92], "Zn101": [2.28, 5.76, 1.36], "Zn102": [5.82, 2.95, 1.01], "Zn103": [2.97, 2.49, 1.53], "Zn104": [9.54, 2.65, 6.36], "Zn105": [2.14, 6.77, 9.43], "Ru106": [8.6, 0.79, 0.83]}}, "gap_in_hse06_ev": 2.5, "gap_in_r2scan_ev": 1.34, "levels": [{"charges": "+3/+2", "above_valence_edge_in_hse06_ev": 2.08, "below_conduction_edge_in_hse06_ev": 0.42, "above_valence_edge_in_r2scan_ev": 1.27}, {"charges": "+2/+1", "above_valence_edge_in_hse06_ev": null, "below_conduction_edge_in_hse06_ev": null, "notes_on_hse06": ["Here there is no value, as a carrier is spread over the cell at charge +1."]}, {"charges": "+1/0", "above_valence_edge_in_hse06_ev": null, "below_conduction_edge_in_hse06_ev": null, "notes_on_hse06": ["Here there is no value, as a carrier is spread over the cell at charge +1 and 0."]}], "vertical_levels": [{"from_charge": "+2", "to_charge": "+3", "above_valence_edge_in_hse06_ev": 1.07, "below_conduction_edge_in_hse06_ev": 1.43}], "states_in_hse06": [{"charge": "+3", "unpaired_electrons": 1, "carriers": "on or beside the defect", "lowest_of_the_charges_tried_at_fermi_levels": "below 2.08 eV", "formation_energy_in_r2scan_ev": -1.58, "correction_included_in_hse06_ev": 2.18, "bonds_of_the_added_Ru": "O at 1.92, O at 2.04, O at 2.07, O at 2.08, O at 2.11, O at 2.22 Å", "atoms_with_most_spin": [{"atom": "Ru106", "spin": 0.78}], "other_minima": [{"uncorrected_energy_over_this_in_hse06_ev": 0.84, "unpaired_electrons": 3}], "unpaired_electrons_tried_in_either_method": [1, 3, 5], "starts": {"HSE06": 2, "r²SCAN": 13}, "largest_force_ev_per_angstrom": 0.037, "relaxed_positions_of_atoms_that_moved_over_0.15_angstrom": {"Ga1": [1.47, 1.65, 4.4], "Ga8": [9.05, 9.99, 3.32], "Ga10": [5.96, 9.9, 4.33], "Ga11": [10.28, 0.25, 7.46], "In21": [8.0, 1.41, 9.54], "O42": [0.6, 1.6, 6.17], "O46": [8.64, 1.22, 7.6], "O51": [8.3, 11.1, 4.68], "O55": [9.64, 8.57, 4.2], "O66": [7.2, 10.67, 10.5], "O71": [9.24, 9.3, 1.35], "O77": [7.21, 1.49, 1.88], "O80": [0.76, 10.51, 8.38], "O82": [9.62, 11.7, 10.67], "O86": [4.67, 2.76, 2.46], "Zn96": [8.46, 9.03, 5.74], "Ru106": [8.14, -0.15, 1.11]}}, {"charge": "+2", "unpaired_electrons": 0, "carriers": "on or beside the defect", "lowest_of_the_charges_tried_at_fermi_levels": "above 2.08 eV", "formation_energy_in_r2scan_ev": -0.3, "correction_included_in_hse06_ev": 1.17, "bonds_of_the_added_Ru": "O at 2.04, O at 2.10, O at 2.14, O at 2.15, O at 2.16, O at 2.25 Å", "other_minima": [{"uncorrected_energy_over_this_in_hse06_ev": 0.31, "unpaired_electrons": 2}, {"uncorrected_energy_over_this_in_hse06_ev": 0.8, "unpaired_electrons": 4}], "unpaired_electrons_tried_in_either_method": [0, 2, 4], "starts": {"HSE06": 3, "r²SCAN": 15}, "largest_force_ev_per_angstrom": 0.024, "relaxed_positions_of_atoms_that_moved_over_0.15_angstrom": {"Ga1": [1.45, 1.65, 4.38], "Ga8": [9.0, 9.99, 3.29], "Ga10": [5.96, 9.9, 4.37], "Ga11": [10.27, 0.24, 7.5], "Ga13": [0.52, 0.97, 0.91], "O42": [0.59, 1.58, 6.17], "O46": [8.65, 1.24, 7.67], "O51": [8.24, 11.07, 4.72], "O55": [9.63, 8.6, 4.21], "O66": [7.22, 10.65, 10.46], "O71": [9.35, 9.28, 1.36], "O77": [7.17, 1.6, 1.92], "O80": [0.79, 10.49, 8.36], "O82": [9.8, 11.72, 10.71], "Zn96": [8.46, 9.07, 5.74], "Ru106": [8.14, -0.17, 1.14]}}, {"charge": "+1", "unpaired_electrons": 1, "carriers": "some spread over the cell", "bonds_of_the_added_Ru": "O at 2.04, O at 2.10, O at 2.14, O at 2.14, O at 2.16, O at 2.25 Å", "atoms_with_most_spin": [{"atom": "In22", "spin": 0.03, "from_the_added_atom_angstrom": 6.6, "bonds": "O at 2.06, O at 2.12, O at 2.14, O at 2.20, O at 2.25 Å"}], "other_minima": [{"uncorrected_energy_over_this_in_hse06_ev": 0.32, "unpaired_electrons": 1}, {"uncorrected_energy_over_this_in_hse06_ev": 0.34, "unpaired_electrons": 3}, {"uncorrected_energy_over_this_in_hse06_ev": 0.82, "unpaired_electrons": 5}], "unpaired_electrons_tried_in_either_method": [1, 3, 5], "starts": {"HSE06": 7, "r²SCAN": 18}, "largest_force_ev_per_angstrom": 0.01, "relaxed_positions_of_atoms_that_moved_over_0.15_angstrom": {"Ga8": [9.0, 9.99, 3.29], "Ga10": [5.96, 9.9, 4.36], "Ga11": [10.27, 0.25, 7.5], "Ga13": [0.53, 0.97, 0.92], "O42": [0.59, 1.58, 6.17], "O46": [8.66, 1.24, 7.68], "O51": [8.24, 11.07, 4.72], "O55": [9.62, 8.59, 4.21], "O66": [7.23, 10.65, 10.47], "O71": [9.35, 9.28, 1.36], "O77": [7.18, 1.6, 1.91], "O80": [0.79, 10.48, 8.37], "O82": [9.8, 11.72, 10.71], "Zn96": [8.45, 9.07, 5.75], "Ru106": [8.15, -0.18, 1.14]}}, {"charge": "0", "unpaired_electrons": 0, "carriers": "some spread over the cell", "bonds_of_the_added_Ru": "O at 2.04, O at 2.10, O at 2.14, O at 2.14, O at 2.17, O at 2.24 Å", "other_minima": [{"uncorrected_energy_over_this_in_hse06_ev": 0.34, "unpaired_electrons": 2}, {"uncorrected_energy_over_this_in_hse06_ev": 0.82, "unpaired_electrons": 4}], "unpaired_electrons_tried_in_either_method": [0, 2, 4], "starts": {"HSE06": 6, "r²SCAN": 16}, "largest_force_ev_per_angstrom": 0.036, "relaxed_positions_of_atoms_that_moved_over_0.15_angstrom": {"Ga8": [9.0, 9.98, 3.3], "Ga10": [5.96, 9.91, 4.36], "Ga11": [10.28, 0.25, 7.51], "Ga13": [0.53, 0.97, 0.92], "O42": [0.6, 1.58, 6.17], "O46": [8.67, 1.24, 7.68], "O51": [8.23, 11.06, 4.72], "O55": [9.61, 8.58, 4.22], "O60": [5.75, 2.26, 6.95], "O66": [7.23, 10.65, 10.48], "O71": [9.36, 9.28, 1.37], "O77": [7.18, 1.6, 1.9], "O80": [0.8, 10.48, 8.38], "O82": [9.81, 11.72, 10.72], "Zn96": [8.45, 9.07, 5.76], "Ru106": [8.15, -0.18, 1.15]}}]}